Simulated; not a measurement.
{"material": "amorphous SiO₂/largely crystalline HfO₂ with an oxide layer of Pb", "family": "dipole layers between amorphous silica and largely crystalline hafnia", "design": {"dopant": "Pb", "codopant": null, "share": 50}, "added_cations_1e14_per_cm2": {"Pb": 7.26}, "method": "Learned potentials made this structure. NEP89 quenched the two films, and PET-MAD relaxed them, and then, with every mass set to 25 u, melted the middle of the stack at 5000 K, held it at 3200 K for 4.5 ps, cooled it to 1400 K in 9 ps and then to 100 K, and relaxed it. r²SCAN at 500 eV (PAW, Γ point, dipole correction) then relaxed it for up to 12 steps, towards 0.12 eV/Å. Atoms tagged 0 stayed where the potentials put them, and those tagged 2 moved as one body. The undoped stacks' and crystalline oxides' values were calculated beforehand in the DFT code, with the same PAW files. A threshold shift is the vacuum step of a blank, which is the same stack with a layer of HfO₂, less this stack's.", "check_against_measurements": "This method missed its check: for six elements, differences between mean shifts were 0.32 V off, where 0.25 was allowed and predicting no change gives 0.44. That supports a large change's direction, and not its size. The other quantities are unchecked. No measured shift was compared for Pb.", "limits": "There is no silicon channel, gate metal or fixed charge, and the layer was put at the interface by hand. The potentials have no explicit long-range electrostatics. PET-MAD's energies favour large dipoles more than r²SCAN's do, so it probably exaggerates differences between layers. The slab's free faces can set its gap. The melt's height is fixed by an assumed volume for each oxide, which the added thickness mostly repeats.", "note": "This is one small glass. Its step scatters from glass to glass by 0.6 to 1.2 V, depending on the layer, so only the mean of many is a prediction. A state's shares are as the DFT code divides it among the atoms, and another division would give other shares.", "zero_of_the_shifts": "The blank only adds HfO₂ to HfO₂, which should shift nothing, yet its vacuum step lies 0.26 ± 0.05 V from that of the stack with no layer, for an unknown cause. So the zero of these shifts is unsure by about that much, and those from the blank were mostly more negative than the measured ones.", "threshold_shift_of_all_cells_V": {"mean": -0.876, "standard_error": 0.071, "cells": 128, "mean_from_the_stack_with_no_layer": -0.611}, "r2SCAN": {"vacuum_step_hafnia_less_silica_eV": 0.355, "slab_gap_eV": 2.408, "highest_filled_state_shares": {"O": 0.74, "Si": 0.0, "Hf": 0.04, "Pb": 0.21}, "lowest_empty_state_shares": {"O": 0.4, "Si": 0.04, "Hf": 0.0, "Pb": 0.55}, "threshold_shift_V": -1.963, "largest_force_left_eV_per_angstrom": 0.557, "dopants": {"Pb": {"effective_coordination_number": 3.56, "oxygen_bond_angstrom": 2.309, "share_of_its_oxygens_on_Si": 0.23, "share_of_its_oxygens_on_Hf": 0.77}}, "Si_O_Si_bridges": 45, "oxygens_on_one_Si": 6, "O_O_bonds": 0}, "structure_from_the_learned_potentials": {"cell_angstrom": [10.5, 10.5, 30.0], "elements": "O O O Si O Si O Si O O O Si Si O Si O Si O O Si O O O Si Si O O O Si Si O Si O Si O Si O Si O Si O O Si O Si O O O O Si O O O O O O O O O O Si O Si O Si O O O O O Si O Hf Hf O Hf O O O O O O Hf O Hf Hf O Hf O Hf O O O O O Hf Hf Hf O O Hf O Hf O O O O Hf Hf O O O Hf O O O Hf O O Hf O O O Hf O O O O O O Hf O Hf O O O Hf O O Hf O O Hf O Pb Pb O Pb O Pb Pb Pb O O Pb O O O Pb O", "tags": "1110100110100011111010010000001110010101011001001011010100111100100011102221121221221211112211121112121211212121221211222122212121112122121212211111111111111111", "positions_angstrom": [[2.644, 5.784, 10.155], [4.887, 1.989, 11.98], [4.466, 0.302, 9.97], [3.048, 6.274, 8.668], [3.399, 4.75, 12.645], [3.704, 4.766, 6.203], [3.866, 1.414, 7.713], [4.661, 0.471, 11.55], [0.655, 9.239, 12.25], [5.513, 8.206, 5.588], [5.962, 6.059, 10.112], [8.765, 9.824, 6.521], [5.03, 0.634, 8.53], [2.208, 0.648, 5.764], [2.259, 9.187, 11.717], [8.46, 8.813, 11.728], [5.672, 7.353, 9.204], [10.295, 0.215, 17.144], [8.328, 1.563, 10.104], [8.962, 6.721, 6.712], [5.247, 3.434, 14.077], [8.94, 5.704, 7.992], [10.147, 10.12, 5.676], [2.276, 4.91, 11.503], [7.987, 1.631, 8.508], [7.657, 6.452, 5.742], [0.04, 3.918, 9.149], [5.44, 9.821, 7.639], [5.764, 9.775, 6.032], [8.961, 4.293, 8.788], [6.078, 10.27, 11.955], [6.813, 8.853, 11.62], [0.944, 1.429, 9.546], [3.611, 1.467, 6.113], [2.461, 5.691, 5.6], [4.198, 4.767, 14.069], [8.666, 0.412, 7.711], [8.716, 1.935, 11.635], [1.766, 6.825, 7.847], [0.948, 10.314, 9.305], [6.324, 6.992, 7.786], [8.012, 4.381, 10.06], [5.947, 2.973, 12.673], [6.371, 1.542, 8.58], [6.106, 6.777, 6.18], [9.321, 0.61, 12.344], [8.414, 3.063, 7.858], [5.112, 5.533, 5.777], [2.088, 9.51, 10.128], [1.471, 6.856, 6.238], [6.379, 8.532, 10.075], [10.043, 9.817, 9.98], [4.819, 0.511, 5.436], [6.033, 4.318, 11.822], [8.879, 8.308, 7.117], [7.501, 2.417, 12.619], [3.632, 4.993, 7.824], [3.628, 3.132, 5.79], [2.887, 7.831, 12.218], [10.032, 2.868, 11.469], [9.762, 9.772, 11.577], [6.311, 7.919, 12.807], [1.202, 9.896, 6.183], [1.726, 8.403, 5.703], [7.015, 5.253, 11.0], [1.096, 9.805, 7.787], [4.09, 7.516, 8.866], [7.354, 10.024, 5.704], [8.077, 6.007, 11.96], [2.031, 3.4, 10.877], [0.653, 2.864, 10.271], [10.402, 6.494, 5.97], [4.151, 9.375, 24.13], [9.408, 9.37, 24.142], [5.297, 0.622, 24.564], [2.967, 9.491, 20.453], [1.72, 4.109, 20.931], [0.371, 2.37, 22.745], [3.196, 4.873, 15.328], [5.623, 5.874, 22.745], [5.294, 4.124, 24.559], [2.325, 7.339, 17.685], [4.147, 5.871, 24.129], [8.153, 2.37, 22.559], [5.502, 0.638, 19.17], [1.488, 0.622, 23.027], [7.293, 5.413, 18.802], [0.486, 7.798, 18.434], [9.347, 2.075, 18.594], [8.411, 5.699, 20.411], [0.374, 9.371, 22.746], [8.149, 5.873, 22.558], [1.64, 0.594, 20.885], [9.946, 9.165, 19.494], [4.636, 0.309, 17.28], [1.483, 7.62, 23.023], [3.654, 5.79, 17.145], [2.927, 2.432, 20.398], [7.436, 7.659, 20.732], [2.857, 0.626, 24.502], [0.302, 0.632, 19.11], [0.05, 7.616, 24.557], [2.97, 5.654, 20.347], [5.293, 7.622, 24.56], [10.056, 6.357, 19.417], [9.44, 0.754, 20.706], [8.111, 0.622, 24.52], [3.428, 9.094, 17.265], [4.148, 2.371, 24.132], [4.254, 4.093, 20.675], [2.896, 5.868, 22.54], [5.172, 6.054, 14.129], [1.485, 4.12, 23.024], [2.902, 9.382, 22.542], [1.908, 9.663, 18.682], [5.628, 9.375, 22.75], [5.659, 4.135, 19.163], [4.623, 7.564, 16.586], [2.854, 4.123, 24.498], [9.405, 2.367, 24.141], [0.368, 5.869, 22.741], [2.42, 4.896, 18.516], [8.108, 7.622, 24.515], [6.739, 4.122, 23.041], [0.05, 4.119, 24.559], [6.981, 4.103, 20.952], [2.901, 2.369, 22.541], [4.321, 2.393, 18.866], [2.854, 7.624, 24.492], [9.493, 3.981, 20.376], [8.229, 9.579, 20.432], [4.55, 9.099, 19.244], [9.403, 5.868, 24.14], [6.784, 2.351, 18.933], [8.107, 4.121, 24.515], [8.157, 9.379, 22.559], [8.26, 2.394, 20.387], [0.055, 0.619, 24.562], [7.303, 10.077, 18.642], [6.743, 0.623, 23.044], [2.117, 7.586, 20.748], [5.628, 2.372, 22.751], [6.738, 7.623, 23.042], [5.036, 4.313, 17.235], [4.231, 8.257, 14.022], [10.131, 6.598, 10.867], [3.304, 10.385, 12.246], [0.189, 9.432, 15.371], [10.123, 7.79, 16.741], [3.466, 2.294, 16.831], [7.35, 6.472, 14.102], [0.181, 4.114, 18.361], [0.888, 5.462, 12.106], [1.641, 2.169, 18.789], [8.197, 1.047, 17.016], [4.137, 0.692, 20.67], [2.395, 9.528, 15.676], [6.858, 0.606, 20.936], [6.388, 7.537, 18.307], [4.621, 6.133, 19.124]]}, "structure_after_r2SCAN": {"cell_angstrom": [10.5, 10.5, 30.0], "elements": "O O O Si O Si O Si O O O Si Si O Si O Si O O Si O O O Si Si O O O Si Si O Si O Si O Si O Si O Si O O Si O Si O O O O Si O O O O O O O O O O Si O Si O Si O O O O O Si O Hf Hf O Hf O O O O O O Hf O Hf Hf O Hf O Hf O O O O O Hf Hf Hf O O Hf O Hf O O O O Hf Hf O O O Hf O O O Hf O O Hf O O O Hf O O O O O O Hf O Hf O O O Hf O O Hf O O Hf O Pb Pb O Pb O Pb Pb Pb O O Pb O O O Pb O", "tags": "1110100110100011111010010000001110010101011001001011010100111100100011102221121221221211112211121112121211212121221211222122212121112122121212211111111111111111", "positions_angstrom": [[2.658, 5.777, 10.162], [4.837, 1.824, 12.27], [4.48, 0.368, 9.999], [3.048, 6.274, 8.668], [3.412, 4.581, 12.617], [3.704, 4.766, 6.203], [3.866, 1.414, 7.713], [4.611, 0.389, 11.609], [0.581, 9.18, 12.265], [5.513, 8.206, 5.588], [5.978, 6.061, 10.122], [8.765, 9.824, 6.521], [5.03, 0.634, 8.53], [2.208, 0.648, 5.764], [2.174, 9.105, 11.74], [8.399, 8.728, 11.756], [5.673, 7.344, 9.21], [10.504, -1.556, 17.309], [8.367, 1.565, 10.074], [8.962, 6.721, 6.712], [5.581, 3.693, 13.91], [8.94, 5.704, 7.992], [10.147, 10.12, 5.676], [2.307, 4.837, 11.477], [7.987, 1.631, 8.508], [7.657, 6.452, 5.742], [0.04, 3.918, 9.149], [5.44, 9.821, 7.639], [5.764, 9.775, 6.032], [8.961, 4.293, 8.788], [6.006, 10.146, 11.995], [6.745, 8.74, 11.648], [0.922, 1.37, 9.53], [3.611, 1.467, 6.113], [2.461, 5.691, 5.6], [4.167, 4.608, 14.067], [8.666, 0.412, 7.711], [8.76, 1.903, 11.608], [1.766, 6.825, 7.847], [0.911, 10.248, 9.324], [6.324, 6.992, 7.786], [8.1, 4.458, 10.094], [5.975, 2.913, 12.555], [6.371, 1.542, 8.58], [6.106, 6.777, 6.18], [9.278, 0.549, 12.306], [8.414, 3.063, 7.858], [5.112, 5.533, 5.777], [2.027, 9.402, 10.138], [1.471, 6.856, 6.238], [6.366, 8.534, 10.058], [9.995, 9.751, 9.978], [4.819, 0.511, 5.436], [5.877, 3.949, 11.338], [8.879, 8.308, 7.117], [7.534, 2.417, 12.528], [3.632, 4.993, 7.824], [3.628, 3.132, 5.79], [2.777, 7.772, 12.328], [10.086, 2.818, 11.458], [9.696, 9.69, 11.577], [6.218, 7.71, 12.716], [1.202, 9.896, 6.183], [1.726, 8.403, 5.703], [6.902, 5.108, 10.995], [1.096, 9.805, 7.787], [4.09, 7.516, 8.866], [7.354, 10.024, 5.704], [7.823, 5.649, 12.204], [2.07, 3.359, 10.776], [0.672, 2.827, 10.228], [10.402, 6.494, 5.97], [4.313, 7.61, 24.335], [9.57, 7.605, 24.347], [5.46, -1.143, 24.769], [3.158, 7.768, 20.668], [1.895, 2.349, 21.121], [0.534, 0.605, 22.95], [3.352, 4.052, 15.335], [5.785, 4.109, 22.95], [5.456, 2.359, 24.764], [2.528, 5.716, 17.849], [4.309, 4.106, 24.334], [8.316, 0.605, 22.764], [5.683, -1.096, 19.383], [1.651, -1.143, 23.232], [7.459, 3.613, 18.966], [0.722, 6.011, 18.767], [9.502, 0.279, 18.792], [8.537, 3.924, 20.619], [0.536, 7.606, 22.952], [8.311, 4.108, 22.763], [1.811, -1.158, 21.082], [10.144, 7.419, 19.692], [4.827, -1.372, 17.437], [1.646, 5.855, 23.228], [3.824, 4.201, 17.34], [3.091, 0.676, 20.62], [7.618, 5.893, 20.938], [3.02, -1.139, 24.707], [0.487, -1.123, 19.312], [0.213, 5.851, 24.762], [3.141, 3.896, 20.557], [5.455, 5.857, 24.765], [10.192, 4.593, 19.67], [9.624, -1.001, 20.917], [8.274, -1.143, 24.725], [3.655, 7.402, 17.492], [4.31, 0.606, 24.336], [4.416, 2.327, 20.851], [3.059, 4.103, 22.745], [4.778, 6.104, 14.198], [1.647, 2.355, 23.229], [3.065, 7.618, 22.747], [2.125, 7.972, 18.892], [5.791, 7.61, 22.955], [5.796, 2.387, 19.323], [4.915, 5.913, 16.931], [3.016, 2.358, 24.703], [9.568, 0.602, 24.346], [0.531, 4.104, 22.946], [2.488, 3.324, 18.703], [8.27, 5.857, 24.72], [6.901, 2.357, 23.246], [0.213, 2.354, 24.764], [7.124, 2.338, 21.136], [3.063, 0.604, 22.746], [4.473, 0.632, 19.07], [3.017, 5.859, 24.697], [9.654, 2.21, 20.571], [8.427, 7.831, 20.648], [4.736, 7.393, 19.437], [9.565, 4.103, 24.346], [6.949, 0.608, 19.107], [8.27, 2.356, 24.72], [8.32, 7.614, 22.764], [8.41, 0.63, 20.59], [0.217, -1.146, 24.767], [7.49, 8.323, 18.852], [6.905, -1.142, 23.249], [2.268, 5.842, 20.883], [5.79, 0.607, 22.956], [6.9, 5.858, 23.247], [5.01, 2.553, 17.388], [4.065, 8.259, 14.12], [9.918, 6.376, 11.173], [3.206, 10.326, 12.214], [0.361, 7.556, 15.633], [10.374, 6.014, 17.059], [3.581, 0.609, 17.075], [6.998, 6.301, 14.253], [0.312, 2.379, 18.57], [0.929, 5.323, 12.153], [1.802, 0.451, 18.994], [8.391, -0.75, 17.219], [4.326, -1.046, 20.891], [2.601, 7.849, 15.84], [7.033, -1.152, 21.123], [6.635, 5.813, 18.552], [4.798, 4.378, 19.329]]}, "run_times": ["melt and quench of 2 cells with the learned potential PET-MAD, 64 runs (160 atoms): 1,930 to 5,071 s each on 4 vCPUs (AMD EPYC, Intel Xeon).", "r²SCAN relaxation, 128 runs (160 atoms): 90 to 915 s each on 16 vCPUs (AMD EPYC, Intel Xeon).", "HSE06 single point, 4 runs (160 atoms): 415 to 471 s each on 16 vCPUs (AMD EPYC)."]}